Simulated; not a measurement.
{"formula": "YIr3Si2", "space_group": "P6/mmm", "property": "orbital make-up of the electronic states", "method": {"name": "r²SCAN, with Löwdin's projections of the states", "program": "our DFT code", "known_error": "In our tests on 61 crystals, our DFT code and VASP agreed within 0.05 eV on a centre and 1 point on a share nine times in ten, but another choice of orbitals often changes a share by 10 to 60% of itself, and typically moves a centre by 0.1 eV, or by 0.3 for an early metal's d and 0.7 for a metal's p."}, "notes": ["Our DFT code projects the states on free atoms' orbitals, made orthogonal by Löwdin's method, and our own script averages over energy, so counts and shares are approximate.", "A shell's centre is the mean energy of the middle 80% of its filled states, over all its element's atoms, and its marks are the means around their 10% and 90% points. Its count includes its share of the bonds, so a formally empty shell has one too.", "Energies are from the Fermi level, and states are counted down to −12 eV, or −17 for Y 4d and Si 3p. A shell may have gaps between its marks, so its centre is a mean and needn't be a level. Weight in a distant band can pull a mark far out, and the centre too.", "Densities of states are of both spins, and are converged to about 5%, except beside narrow peaks and in dips. Those at the Fermi level are averaged over about 0.1 eV, so beside a steep edge they take in its tail.", "The rest of the states lies in shells that aren't named, such as most elements' outer s, or in no orbital, as between the atoms. Most metals' empty p shells aren't projected on, so their neighbours' counts and shares take in part of that weight.", "The d shell of Y is wide enough to take in part of the neighbours' states, so its weight in the filled states and at the Fermi level can be too high.", "These states are calculated without spin–orbit coupling, which would split Ir 5d."], "caution": "The crystal's structure or ground state is in some doubt; see the notes after the results.", "values": {"filled_shells": {"Y 4d": {"electrons_per_atom": 2.0, "centre_eV": -3.07, "lower_mark_eV": -7.7, "upper_mark_eV": -0.7}, "Ir 5d": {"electrons_per_atom": 8.1, "centre_eV": -3.5, "lower_mark_eV": -6.5, "upper_mark_eV": -1.2}, "Si 3p": {"electrons_per_atom": 2.7, "centre_eV": -5.03, "lower_mark_eV": -7.9, "upper_mark_eV": -1.5}}, "states_at_the_fermi_level_per_eV_per_atom": 0.3, "mean_states_per_eV_per_atom_in_ranges_from_the_fermi_level": {"−1.5 to 0 eV": 0.54, "−0.3 to 0 eV": 0.29, "0 to 0.3 eV": 0.28, "0 to 1.5 eV": 0.34}, "shares_at_the_fermi_level_percent": {"Ir 5d": 51, "Si 3p": 22, "Y 4d": 11, "the rest": 16}, "states_at_the_fermi_level_per_eV_per_atom_of_its_element": {"Y 4d": 0.2, "Ir 5d": 0.3, "Si 3p": 0.2}}, "structure": {"cell": {"a": 5.52, "c": 3.664}, "sites": [["Y", "1a", 0, 0, 0], ["Ir", "3g", 0.5, 0, 0.5], ["Si", "2c", "1/3", "2/3", 0]], "relaxed_in": "r²SCAN", "starting_structure": "a calculated one from the Alexandria database"}, "ground_state": {"method": "r²SCAN", "program": "our DFT code", "energy_above_hull_meV_per_atom": 68, "magnetic_order": "none"}, "notes_on_the_results": {"notes": ["Within 1.5 eV of the Fermi level the density of states, per eV and atom and averaged over about 0.1 eV, is highest (0.90) at the upper end of that range. Within 1.5 eV of the Fermi level it is lowest (0.21) at +0.85 eV.", "The remaining notes are on the crystal's structure and ground state.", "Another structure of this formula, one built by analogy with a form of CeIr₃Si₂, in space group Imma, lies 37 meV per atom below the crystal."]}, "run_times": {"this_property": ["Our DFT code, r²SCAN single point with density of states (6 atoms, 640 k-points, 3,528-point k-mesh for the density of states): 48 s on 4 vCPUs (Intel Xeon)."]}}